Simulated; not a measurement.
{"formula": "La12ZnSn3", "space_group": "P4/mmm", "property": "Bader charges", "method": {"name": "r²SCAN, with Bader's analysis of the density", "program": "our DFT code", "known_error": "In our tests on over 100 crystals, our DFT code's and VASP's mean charges of an element differed by 0.01 e in the median, and by about 0.3 e at most, in perchlorates, where our DFT code's match a calculation with all the electrons."}, "notes": ["Sites are numbered by element in the order of the structure's list, and are given only where an element's atoms differ by 0.05 e or more.", "A Bader charge is not an oxidation state: in a salt it's usually smaller, and in an alloy it also counts how the atoms share the space.", "Our own script averages the atoms' charges, and gives any maximum of the density on a bond between two like atoms of a non-metal or metalloid to those atoms.", "Electrons between the atoms, as in an electride, count as an atom's unless the density has a maximum there.", "The values leave out spin–orbit coupling."], "caution": "The crystal's structure or ground state is in some doubt; see the notes after the results.", "values": {"mean_charges_e": {"La": 0.58, "Zn": -1.44, "Sn": -1.84}, "charges_of_unlike_sites_e": {"La1": 0.41, "La2": 0.62, "La3": 0.62, "La4": 0.56, "La5": 0.62}, "mean_basin_volumes_Å3": {"La": 29.2, "Zn": 33.2, "Sn": 41.5}}, "structure": {"cell": {"a": 5.037, "c": 20.036}, "sites": [["La", "1a", 0, 0, 0], ["La", "1b", 0, 0, 0.5], ["La", "2g", 0, 0, 0.2462], ["La", "4i", 0, 0.5, 0.1218], ["La", "4i", 0, 0.5, 0.3739], ["Zn", "1c", 0.5, 0.5, 0], ["Sn", "1d", 0.5, 0.5, 0.5], ["Sn", "2h", 0.5, 0.5, 0.2471]], "relaxed_in": "r²SCAN", "starting_structure": "a calculated one from the Alexandria database"}, "ground_state": {"method": "r²SCAN", "program": "our DFT code", "energy_above_hull_meV_per_atom": 29, "magnetic_order": "ferromagnetic", "kind_of_order_is_decided_in_this_method": false}, "notes_on_the_results": {"notes": ["The remaining notes are on the crystal's structure and ground state.", "The magnetic order is undecided, since the lowest states are too close to rank with confidence. DFT often gives a metal weak moments that the real one lacks, so this one's may not be real."]}, "run_times": {"this_property": ["Our DFT code, r²SCAN single point with Bader charges (16 atoms, 484 k-points, spin-polarised): 6.0 min on 16 vCPUs (Intel Xeon)."]}}